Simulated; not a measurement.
{"formula": "ScSbSe3", "space_group": "P2_1/m", "property": "band gap under pressure", "method": {"name": "r²SCAN+rVV10, from cells of slightly less and more volume with the shape and atoms relaxed, at 0 K", "program": "dft", "known_error": "In our tests of r²SCAN on nine mostly stiff crystals without moments, the gap's dE/d ln V was on average 1.0 eV from the measured one and its dE/dP 7 meV per GPa, though a soft crystal's error per GPa can be many times that."}, "notes": ["Its molecules, chains or layers are only weakly bound to one another, so the modulus, and any slope per GPa, is rough.", "The slopes leave out spin–orbit coupling, which can change them.", "The remaining notes are on the crystal's structure and ground state.", "Without spin–orbit coupling, a narrow gap in r²SCAN+rVV10 of a compound of Sb, Te, Hg or Tl can be too wide as well as too narrow."], "structure": {"cell": {"a": 7.007, "b": 3.888, "c": 9.657, "beta": 89.94}, "sites": [["Sc", "2e", 0.0688, 0.25, 0.326], ["Sb", "2e", 0.4195, 0.25, 0.7017], ["Se", "2e", 0.0876, 0.25, 0.8323], ["Se", "2e", 0.397, 0.25, 0.1587], ["Se", "2e", 0.7772, 0.25, 0.5095]], "relaxed_in": "r²SCAN+rVV10", "starting_structure": "a calculated one from the Alexandria database"}, "values": {"gap_slope_with_pressure_meV_per_GPa": -66.5, "gap_slope_with_log_volume_eV": 2.02, "least_direct_gap_slope_with_log_volume_eV": 2.7, "hydrostatic_bulk_modulus_GPa": 30.4}, "ground_state": {"method": "r²SCAN+rVV10", "program": "dft", "energy_above_hull_meV_per_atom": 27, "band_gap_eV": 0.79, "band_gap_with_spin_orbit_eV": 0.75, "magnetic_order": "none"}, "notes_on_the_results": {"notes": ["With 2% less and more volume (steps of 0.02 in ln V), and the shape and atoms relaxed, the pressure changes by +0.68 and −0.53 GPa, which is a bulk modulus of 30.4 GPa. Each 1% of volume changes a by 0.17%, b by 0.18% and c by 0.65%, and the angles too.", "The r²SCAN+rVV10 gap changes by −42 meV when squeezed and by +38 meV when stretched, so dE/d ln V is 2.02 eV and dE/dP is −66.5 meV per GPa.", "The least direct gap changes by −57 meV when squeezed and by +51 meV when stretched, so its dE/d ln V is 2.70 eV and its dE/dP is −88.8 meV per GPa."]}, "run_times": {"this_property": ["r²SCAN+rVV10 relaxation in a fixed cell, 9 runs (10 atoms, 144 k-points): from 10 s (3 steps) to 23 s (6 steps) on 16 vCPUs (AMD EPYC), summing to 2.7 min.", "r²SCAN+rVV10 single point with band energies, 3 runs (10 atoms, 96 k-points, bands at 43 k-points): 5 to 7 s each on 16 vCPUs (AMD EPYC), summing to 19 s.", "Together these used 48 vCPU-minutes."]}}